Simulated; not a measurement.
{"subject": "Diffusion of one W adatom on Cu(111) with Ti in a quarter of its top layer", "series": ["Adatoms on Cu(111) with Ti in a quarter of its top layer, in which the adatom changes", "W adatoms on Cu(111), with a solute in a quarter of its top layer, in which the solute changes"], "substrate": "The cell has Cu₆₀Ti₄ and one adatom, in 10.07 × 10.07 Å at 60°, and is 21.7 Å high. It was cut from the fcc crystal (a = 3.561 Å in r²SCAN+rVV10), with close-packed rows along x, and its lowest 32 atoms are held. The added element's arrangement is a chosen model, p(2×2), and wasn't compared with others, such as mixed, clustered or misfitted ones. The clean slab was relaxed in each semilocal method, also from one random shake, which found nothing lower by over 0.02 eV. No other reconstruction was tried, whatever the real face does.", "method": {"r²SCAN+rVV10": "Plane-wave PAW in the DFT code, with a cutoff of 450 eV (the middle of a smooth one), 3 × 3 k-points centred on Γ, Gaussian smearing of 0.15 eV extrapolated to zero, and a dipole correction. Spin is collinear, with a free moment. Each site and saddle is converged to 0.03 eV/Å on DFT's own forces, and each saddle's DFT curvature along its path is negative or nearly zero, unless a doubt says otherwise. Forces had an SCF tolerance of 1e-6 eV an atom, which is looser than the default. Each energy had the default, and the program's search for lower electronic states.", "PBEsol": "Converged in the same way at its own lattice constant (+0.1%), with a cutoff of 420 eV. r²SCAN+rVV10's points didn't give its barriers, so it had a search of its own, from those paths.", "RPBE": "Converged in the same way at its own lattice constant (+3.2%), with a cutoff of 420 eV. r²SCAN+rVV10's points didn't give its barriers, so it had a search of its own, from those paths.", "search": "The learned potential PET-MAD-S v1.6.0, corrected to this case's 33 r²SCAN+rVV10 points, proposed the structures. From 10 unlike places it found 3 sites and traced 4 paths between sites, and 2 exchanges with one surface atom, of which DFT followed the lowest if it came within about 0.6 eV of the hops. Every energy here is DFT's, but which sites a saddle joins, and the stability of each point in other directions, rest on that corrected potential. An exchange that DFT didn't follow can still end far below the adatom's lowest site.", "left_out": "The energies have no zero-point or thermal part, and no spin–orbit coupling. The cell is neutral, and the surface has no defects but those named."}, "known_errors": ["No measurement on a strained, capped, alloyed or partly covered metal was compared. Against 87 measured barriers on flat faces, mostly of metals, r²SCAN+rVV10's median error is 26% (0.08 eV), more often too high than too low, which misses our mark of 20%. Between cases that share an adatom or a substrate and differ by over 0.1 eV, it has the right order in 169 of 186 pairs, with a mean error of 47% of the mean difference. The measurements have errors too, and those of different laboratories sometimes differ severalfold. On the 67 that all three have, the median errors are 25% in r²SCAN+rVV10, 26% in PBEsol and 19% in RPBE.", "Against 26 measured adsorption energies of metal atoms, nearly all on metals, r²SCAN+rVV10's median error is 26% (0.53 eV; always guessing the measured median gives 15%), and it binds too strongly in 21. That misses our mark of 10%.", "A harder search from other starts, begun on another potential, was made for 24 random cases of this sort. It changed none of 31 barriers by over 0.03 eV, and 2 more had a value in only one of the searches. Rearranged structures are only met by chance, and it met one over 0.1 eV below the usual search's lowest in 1 of those cases. In one its lowest site was 1.6 eV (20%) higher.", "In 15 random cases on flat metals, two more layers with a finer k-mesh and more vacuum changed barriers by a mean of 0.01 eV (2% of their mean size) and at most 0.03 eV, and adsorption energies by a mean of 0.04 eV (1% or less of their mean size) and at most 0.14 eV. In 1 case the larger cell gave no barrier. In one more the two cells' lowest sites were unlike structures, 2.8 eV apart.", "In 11 random cases on flat metals, a wider cell changed barriers by a mean of 0.01 eV (3% of their mean size) and at most 0.07 eV, and adsorption energies by a mean of 0.04 eV (1% of their mean size) and at most 0.11 eV. In one more the two cells' lowest sites were unlike structures, 1.1 eV apart."], "meanings": "An adsorption energy is from the clean slab and the free atom, and is negative where the atom binds. A barrier for hopping is the highest saddle on the lowest route that was found from the adatom's lowest site to a copy of it, less that site's energy. A structure counts as rearranged, and not as a site, if an atom of the slab has left its place, or if the adatom lies over 2 Å below where it would touch the slab from above (by covalent radii).", "doubts": ["Some of these results are doubtful; see the notes after them."], "energies_eV": {"barrier for hopping, in the easiest direction": {"r²SCAN+rVV10": 0.086, "PBEsol": 0.084, "RPBE": 0.205}, "adsorption energy": {"r²SCAN+rVV10": -3.844, "PBEsol": -4.634, "RPBE": -3.542}}, "agreement_between_methods": ["The barrier for hopping spans 0.121 eV among these 3 methods, or 97% of their mean size.", "The adsorption energy spans 1.092 eV among these 3 methods, or 27% of their mean size.", "They agree on the sign of each energy that more than one of them gives."], "rates_per_second": {"about": "At 25, 100, 250 and 400 °C, for crossing one copy of that saddle from the site that its barrier counts from, by transition-state theory with no tunnelling or recrossing. Every method takes r²SCAN+rVV10's prefactors, which treat the adatom alone, on a held slab, as a quantum harmonic oscillator. The prefactors haven't been checked against measurements, and an error of 0.1 eV in a barrier changes a rate 49-fold at 25 °C and 5.6-fold at 400 °C.", "hopping, in the easiest direction": {"prefactor": "9.0e11, 9.0e11, 9.0e11, 9.0e11 (from vibrations of 1.5, 1.6 and 4.9 THz at the site, and 2.8 and 4.4 THz across the saddle)", "note": "The barrier is under 3 kT from 100 °C in r²SCAN+rVV10 and PBEsol. The motion is then no longer by separate hops, and the rate is only a scale.", "r²SCAN+rVV10": "3.2e10, 6.2e10, 1.3e11, 2.0e11", "PBEsol": "3.4e10, 6.6e10, 1.4e11, 2.1e11", "RPBE": "3.1e8, 1.5e9, 9.5e9, 2.6e10", "fastest_over_slowest": "1.1e2, 43, 15, 8.1"}}, "routes_in_r²SCAN+rVV10": {"barrier for hopping, in the easiest direction": "Routes of this height span the whole plane. On the corrected potential one of them has 2 moves, of 2.3 and 2.8 Å, and advances by (-5.0, 0.0) Å."}, "sites_and_saddles_in_r²SCAN+rVV10": {"lowest site": {"place": "the site atop an atom", "nearest_neighbours_A": "1 Cu at 2.26, 1 Ti at 2.46, 1 Ti at 2.47", "height_over_the_clean_slab's_outermost_atom_A": 1.4, "most_displaced_atom_of_the_slab": "Cu, by 0.59 Å", "adatom's_Bader_charge_e": -0.33, "adatom's_Hirshfeld_moment_muB": 0.02, "cell's_moment_muB": 0.12, "change_in_the_work_function_eV": -0.32, "atoms_around_the_adatom_A": "W 0.00 0.00 0.00; Cu 0.24 -0.14 -2.25; Ti -1.02 -2.05 -0.91; Ti 1.27 1.91 -0.92; Cu -2.37 -0.04 -1.55; Cu -1.15 2.07 -1.55; Cu 2.65 -0.11 -1.52; Cu 1.42 -2.24 -1.52; Cu 0.09 1.50 -3.79; Cu -1.25 -0.83 -3.79"}, "saddle of the hop": {"energy_over_the_lowest_site_eV": 0.086, "nearest_neighbours_A": "1 Ti at 2.19, 1 Cu at 2.37", "height_over_the_clean_slab's_outermost_atom_A": 1.58, "most_displaced_atom_of_the_slab": "Ti, by 0.75 Å", "adatom's_Bader_charge_e": -0.16, "adatom's_Hirshfeld_moment_muB": -0.34, "cell's_moment_muB": 0.53, "change_in_the_work_function_eV": -0.4, "adatom's_rough_share_of_the_motion_along_the_path": 0.58, "atoms_around_the_adatom_A": "W 0.00 0.00 0.00; Ti 1.72 -1.08 -0.84; Cu 0.67 1.15 -1.97; Cu -0.74 -1.26 -1.91; Cu -1.91 1.00 -1.77; Ti -0.70 3.22 -1.53; Cu 3.10 1.02 -1.84; Ti -3.24 -1.14 -1.57; Cu 0.59 -3.32 -1.85; Cu -0.70 0.32 -3.89; Cu 1.83 3.28 -1.87"}}, "in_the_other_searches": {"PBEsol": {"lowest site": {"place": "0.3 Å from the site atop an atom", "nearest_neighbours_A": "1 Cu at 2.26, 2 Ti at 2.47", "size_of_the_adatom's_moment_muB": 0.0}, "saddle of the easiest hop": {"place": "0.6 Å from a bridge", "nearest_neighbours_A": "1 Ti at 2.24, 1 Cu at 2.27", "size_of_the_adatom's_moment_muB": 0.0}}, "RPBE": {"lowest site": {"nearest_neighbours_A": "1 Ti at 2.15", "size_of_the_adatom's_moment_muB": 0.0}, "saddle of the easiest hop": {"place": "0.3 Å from a bridge", "nearest_neighbours_A": "1 Ti at 2.21", "size_of_the_adatom's_moment_muB": 0.0}}}, "clean_surface": {"work_function_eV": {"r²SCAN+rVV10": 4.34, "PBEsol": 4.35, "RPBE": 4.15}, "top_layer's_d_band_centre_from_the_Fermi_level_eV": {"r²SCAN+rVV10": {"Cu": -3.17, "Ti": 0.29}}}, "free_atom": {"moment_muB": {"r²SCAN+rVV10": 6.0, "PBEsol": 6.0, "RPBE": 6.0}, "note": "Each is that method's lowest state, while the real atom has 4 unpaired electrons (by ASE's table)."}, "notes_on_the_results": {"doubts": ["The search met a structure in which the atom has gone beneath the surface, or displaced or reacted with its atoms, and which is 2.23 eV lower in RPBE. So any barriers are those of a metastable adatom, and the barrier to that structure, which wasn't calculated, may be lower."]}, "run_times": ["r²SCAN+rVV10 relaxation of a bulk metal in the DFT code (1 atoms): 8 s on 8 vCPUs (AMD EPYC).", "r²SCAN+rVV10 relaxation of a clean slab (64 atoms): 377 s on 16 vCPUs (AMD EPYC).", "search for sites and paths on the learned potential PET-MAD-S v1.6.0 (65 atoms): 366 s on 8 vCPUs (AMD EPYC).", "r²SCAN+rVV10 single points that steer the search in the DFT code, 7 runs (65 atoms): 259 to 937 s each on 16 vCPUs (AMD EPYC 9755, Intel Xeon 6975P-C).", "search for sites and paths on the learned potential PET-MAD-S v1.6.0, corrected to the DFT points so far, 11 runs (65 atoms): 164 to 1,994 s each on 8 vCPUs (AMD EPYC).", "r²SCAN+rVV10 points that settle a minimum, and its search for lower states, in the DFT code, 2 runs (65 atoms): 1,562 to 1,668 s each on 16 vCPUs (Intel Xeon).", "r²SCAN+rVV10 points that settle a saddle, and its search for lower states, in the DFT code, 3 runs (65 atoms): 1,863 to 2,921 s each on 16 vCPUs (Intel Xeon).", "r²SCAN+rVV10 single point of a clean slab, with the search for lower states, in the DFT code (64 atoms): 650 s on 16 vCPUs (AMD EPYC).", "r²SCAN+rVV10 states of a free atom in the DFT code (1 atoms): 31 s on 8 vCPUs (AMD EPYC).", "r²SCAN+rVV10 single points for the adatom's vibrations in the DFT code, 2 runs (65 atoms): 849 to 1,424 s each on 16 vCPUs (AMD EPYC 9755, Intel Xeon 6975P-C).", "PBEsol relaxation of a bulk metal in the DFT code (1 atoms): 7 s on 8 vCPUs (AMD EPYC).", "PBEsol relaxation of a clean slab, 2 runs (64 atoms): 28 to 192 s each on 16 vCPUs (AMD EPYC).", "PBEsol single point of a clean slab, with the search for lower states, in the DFT code (64 atoms): 278 s on 16 vCPUs (AMD EPYC).", "PBEsol states of a free atom in the DFT code (1 atoms): 13 s on 8 vCPUs (AMD EPYC).", "PBEsol points that settle a saddle, and its search for lower states, in the DFT code, 2 runs (65 atoms): 702 to 790 s each on 16 vCPUs (AMD EPYC).", "PBEsol points that settle a minimum, and its search for lower states, in the DFT code, 3 runs (65 atoms): 305 to 344 s each on 16 vCPUs (AMD EPYC, Intel Xeon).", "PBEsol single points that steer the search in the DFT code, 2 runs (65 atoms): 173 to 181 s each on 16 vCPUs (AMD EPYC 9755).", "RPBE relaxation of a bulk metal in the DFT code (1 atoms): 6 s on 8 vCPUs (AMD EPYC).", "RPBE relaxation of a clean slab, 2 runs (64 atoms): 33 to 347 s each on 16 vCPUs (AMD EPYC).", "RPBE single point of a clean slab, with the search for lower states, in the DFT code (64 atoms): 312 s on 16 vCPUs (AMD EPYC).", "RPBE states of a free atom in the DFT code (1 atoms): 13 s on 8 vCPUs (AMD EPYC).", "RPBE points that settle a saddle, and its search for lower states, in the DFT code, 3 runs (65 atoms): 899 to 2,338 s each on 16 vCPUs (AMD EPYC, Intel Xeon).", "RPBE points that settle a minimum, and its search for lower states, in the DFT code, 5 runs (65 atoms): 361 to 572 s each on 16 vCPUs (AMD EPYC, Intel Xeon).", "RPBE single points that steer the search in the DFT code, 4 runs (65 atoms): 233 to 369 s each on 16 vCPUs (AMD EPYC 9755)."]}